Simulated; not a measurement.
{"formula": "MnPt5", "space_group": "Cmmm", "property": "electric field gradients and quadrupole couplings", "method": {"name": "r²SCAN", "program": "dft", "known_error": "These runs use the DFT code's usual PAW data, as the ground state did."}, "notes": ["The gradients are for atoms at rest. Vzz is the tensor's principal value of largest size. A coupling is the size of eQVzz/h, for the isotope's tabulated quadrupole moment Q (Stone, IAEA, INDC(NDS)-0833, 2021). A site's number counts its element's sites in the structure's order.", "Spin–orbit coupling is left out, which can move the gradients at and beside Pt. In our tests it moved some heavy elements' by next to nothing, and Bi's in Bi₂Se₃ by over half.", "The gradients are those of the magnetic state, whose order, uneven filling of the orbitals or slight distortion can give a site a gradient or an asymmetry that the structure's symmetry forbids. Where it makes a site's atoms differ, the largest is given. An NQR line leaves out the hyperfine field of that order, which would split it.", "The remaining notes are on the crystal's structure and ground state.", "r²SCAN can give a metal moments that are too large, or that the real one lacks, and can choose the wrong order."], "caution": "Some of these results are doubtful; see the notes after them.", "values": {"sites": {"Mn": {"Vzz_1e21_V_per_m2": 1.06, "asymmetry": 0.07, "isotope": "55Mn", "quadrupole_coupling_size_MHz": 8.47, "highest_NQR_line_MHz": 2.54}, "Pt1": {"Vzz_1e21_V_per_m2": -1.66, "asymmetry": 0.74, "Vzz_axis": "along b"}, "Pt2": {"Vzz_1e21_V_per_m2": -1.87, "asymmetry": 0.58, "Vzz_axis": "along a"}, "Pt3": {"Vzz_1e21_V_per_m2": 1.82, "asymmetry": 0.13, "Vzz_axis": "along b"}}}, "structure": {"cell": {"a": 3.907, "b": 11.85, "c": 3.913}, "sites": [["Mn", "2a", 0, 0, 0], ["Pt", "2c", 0.5, 0, 0.5], ["Pt", "4i", 0, 0.3394, 0], ["Pt", "4j", 0, 0.1672, 0.5]], "relaxed_in": "r²SCAN", "starting_structure": "a calculated one from the Alexandria database"}, "ground_state": {"method": "r²SCAN", "program": "dft", "energy_above_hull_meV_per_atom": 0, "magnetic_order": "ferromagnetic"}, "notes_on_the_results": {"notes": ["At Pt1, a coarser mesh of k-points changes the gradient by 6%.", "At Pt2, a coarser mesh of k-points changes the gradient by 7%.", "At Pt3, a coarser mesh of k-points changes the gradient by 7%.", "By Löwdin's projections in the DFT code, Pt1's d orbitals hold 8.98 electrons, and dxy + dx²−y² − (dxz + dyz)/2 − dz² is +0.13, with z along the axis of Vzz; Pt2's d orbitals hold 9.00 electrons, and dxy + dx²−y² − (dxz + dyz)/2 − dz² is −0.06, with z along the axis of Vzz; Pt3's d orbitals hold 9.00 electrons, and dxy + dx²−y² − (dxz + dyz)/2 − dz² is −0.04, with z along the axis of Vzz. These counts move charge from anions to cations, so they compare only between sites with like neighbours, and to about 0.03 electron. A positive imbalance makes Vzz more positive, but uneven p orbitals, which aren't counted, often outweigh it.", "The gradient at Pt1, Pt2 and Pt3 is what is left of large parts that cancel.", "At Mn, a coarser mesh of k-points may change the gradient by up to a quarter, or by 0.04 × 10²¹ V/m² where it is small.", "We haven't compared a gradient at Pt1, Pt2 and Pt3 with measurement, so the known error doesn't cover it."]}, "run_times": {"this_property": ["r²SCAN single point with electric field gradients (6 atoms, 4,200 k-points, spin-polarised): 41 s on 16 vCPUs (Intel Xeon).", "r²SCAN single point with electric field gradients on a coarser k-mesh as a check (6 atoms, 2,112 k-points, spin-polarised): 29 s on 16 vCPUs (Intel Xeon).", "r²SCAN single point (6 atoms, 1,080 k-points, spin-polarised): 32 s on 16 vCPUs (AMD EPYC).", "Together these used 27 vCPU-minutes."]}}